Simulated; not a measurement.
{"formula": "PtSe2", "space_group": "P-3m1", "property": "the paramagnet's gap, local moments and mass enhancement, from its d electrons' repulsion", "method": {"name": "DFT+DMFT, starting from the crystal as relaxed in r²SCAN+rVV10", "program": "w2dynamics 1.1.5; Quantum ESPRESSO 7.5; TRIQS 4.0.2", "settings": {"double_counting": "fixed", "bands": "pbesol", "kelvin": 600, "anion_u": true}, "run_in": "PBEsol+DMFT at 600 K with a fixed double counting", "by_quantity": ["band gap, Sommerfeld coefficient: PBEsol+DMFT at 600 K with a fixed double counting, paramagnetic"], "in_general": "Dynamical mean-field theory solves open d shells' density–density repulsion by quantum Monte Carlo, without magnetic order, spin–orbit coupling or correlations between atoms. It starts from DFT, with a fixed U lowering anions' p levels. U is from linear response (±0.5 eV), and J 70% of the atom's. Gaps are mostly within 1 eV of measurement (Fe₂O₃'s is nearly doubled), γ within about threefold. Some Mott insulators stay metallic. This calculation starts from PBEsol's bands. In our tests its gaps on r²SCAN's and PBEsol's bands differed by up to about 0.8 eV, either way. On r²SCAN's its γ was lower in 9 of 10 metals, typically by 15%, and so further below measurement in 8. On r²SCAN's bands over a third of the high-spin oxides of Mn, Fe and Co didn't settle, and so got no values. On PBEsol's, the fluoride MnF₂'s gap is 2 to 4 eV too narrow. Quantum ESPRESSO gives the bands and U. TRIQS gives the orbitals and lattice sums, and w2dynamics the Monte Carlo, which TRIQS repeats. Our own scripts run the loop, fit the self-energy, and derive gaps, masses and γ.", "caveats": ["Peaks that lie over 1 eV away are rough, and may merge.", "A broad band may give none, though it holds many states. A lasting moment is the square root of the spin's correlation over an imaginary time of ħ/2kT.", "Hund's coupling, the double counting and the use of a U on anions were chosen here to suit measured gaps, masses and heat capacities, perhaps including this crystal's."]}, "values": {"paramagnet's_state_by_DMFT_(insulator_semimetal_bad_metal_damped_metal_or_Fermi_liquid)": "Fermi liquid", "paramagnet's_gap_by_DMFT_in_eV": 0, "magnetic_ions'_share_of_the_states_at_the_poorer_edge_of_the_gap_by_DMFT_taken_as_0_if_there_is_no_gap_or_a_wide_band_sets_it_in_%": 0, "mass_enhancement_by_DMFT": 1.0, "electronic_heat_capacity_coefficient_γ_by_DMFT_per_formula_unit_in_mJ/(mol_K²)": 1.0, "paramagnet's_largest_lasting_local_moment_along_one_axis_by_DMFT_in_μB": 0, "largest_instantaneous_local_moment_along_one_axis_by_DMFT_in_μB": 1.05}, "structure": {"cell": {"a": 3.729, "c": 5.271}, "sites": [["Pt", "1a", 0, 0, 0], ["Se", "2d", "1/3", "2/3", 0.2464]], "relaxed_in": "r²SCAN+rVV10", "starting_structure": "a measured one from the Crystallography Open Database"}, "notes_on_the_results": {"notes": ["DFT+DMFT of the paramagnet at 600 K, by w2dynamics and TRIQS on Quantum ESPRESSO's PBEsol bands without spin. The p levels are lowered by a fixed U, from linear response in other compounds: 3 eV on Se. The d shells have U from linear response and J at 70% of the free atom's: 4.6 and 0.64 eV for Pt. Spin–orbit coupling is left out, though in Pt it can decide the state. The double counting is fixed at the bands' own d counts, which holds the shells near those, in place of the density's feedback.", "The paramagnet has no gap. Within a few kT of the Fermi level it has 0.18 states per eV per atom, against 0.14 in the bands. Its quasiparticles are 1.03 times as heavy as band electrons. Without that mass, but shifted by the self-energy and interpolated onto a finer mesh, their bands would have 0.14 states per eV per atom over about 0.1 eV at the Fermi level, or 0.4 per formula unit. With the mass, that gives a γ of 1.0 mJ/(mol K²) per formula unit, or 0.3 per atom, to which phonons would add. Those shifted bands' states are 27% Pt d, and the mass is the mean over them of each orbital's own, which is 1 − Im Σ/ω at the first Matsubara frequency, with 1 for the rest. With neither the mass nor the shift, the same sum gives 0.2 states per eV per formula unit, and a γ of 0.5. The quasiparticles are long-lived, with no lasting moment of over 1.0 μB, so it is a Fermi liquid. Their scattering rate, as a half-width, is under 0.05 kT.", "Pt's d shell holds 8.66 electrons with its share of the bonds (8.61 in the bands), and that number fluctuates by ±0.80. Electrons in each orbital, lowest level first, with its mass enhancement (x lies along a, and z at right angles to a and b): t₂g 1.97 (1.08) × 2; t₂g (dz²) 1.96 (1.08); eg 1.38 (1.10) × 2.", "Pt's moment is 1.05 μB at any instant, as a root mean square along one axis, and 0.00 μB of that lasts rather than being screened. Independent electrons with these occupations would have 0.97 μB at any instant. Its d states peak at about −5.4, −4.2, −3.4 and +1.4 eV from the Fermi level. Peaks that lie over 1 eV away are rough, and may merge. A broad band may give none, though it holds many states. A lasting moment is the square root of the spin's correlation over an imaginary time of ħ/2kT. In a Fermi liquid it shrinks on cooling, and under about 0.15 μB it can't be told from zero."]}, "run_times": {"this_calculation": ["Quantum ESPRESSO, DFPT@PBEsol linear-response Hubbard U with its ground state (3 atoms, 1 perturbed atom, coarse k- and q-meshes): 37 s on 16 vCPUs (AMD EPYC)."]}}